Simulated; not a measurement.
{"formula": "CoNiSi4", "space_group": "P4/mmm", "property": "plasma frequency and Fermi velocity", "method": {"name": "r²SCAN", "program": "The DFT code and BoltzTraP2 26.3.1", "known_error": "In our tests on 28 metals, its plasma frequencies missed the measured ones by 13% in the median and were mostly too high, most of all in the magnets Fe and FeSn, at 1.7 and 2.6 times the measured."}, "notes": ["BoltzTraP2 interpolated the bands from 245 irreducible k-points. The sums over the Fermi surface are at 300 K, without spin–orbit coupling. The plasma frequency is Drude's, unscreened. All electrons are taken to have one mean free path λ, which isn't calculated. Correlations that make electrons heavier are left out."], "values": {"plasma_frequency_eV": 5.83, "rms_fermi_velocity_1e5_m_per_s": 9.81, "resistivity_times_mean_free_path_1e-16_ohm_m2": 14.6, "lowest_plasma_frequency_eV": 5.57, "highest_plasma_frequency_eV": 5.96, "resistivity_times_mean_free_path_along_best_axis_1e-16_ohm_m2": 14.0, "resistivity_times_mean_free_path_along_worst_axis_1e-16_ohm_m2": 16.0}, "structure": {"cell": {"a": 3.773, "c": 5.33}, "sites": [["Co", "1a", 0, 0, 0], ["Ni", "1d", 0.5, 0.5, 0.5], ["Si", "4i", 0, 0.5, 0.2458]], "relaxed_in": "r²SCAN", "starting_structure": "an ordered model of a disordered alloy, made by putting other elements into a structure from the Materials Project or the Crystallography Open Database and relaxing it with the learned potential PET-OMat"}, "ground_state": {"method": "r²SCAN", "program": "dft", "energy_above_hull_meV_per_atom": 0, "magnetic_order": "none"}, "notes_on_the_results": {"notes": ["The plasma frequency is 5.96 eV in the ab plane and 5.57 along c, with a root mean square of 5.83.", "The resistivity times λ is 14.0 × 10⁻¹⁶ Ω m² in the ab plane and 16.0 along c, with a harmonic mean of 14.6."]}, "run_times": {"this_property": ["r²SCAN single point with band energies, 3 runs (6 atoms, 576 k-points): from 5 s (bands at 100 k-points) to 14 s (bands at 320 k-points) on 4 vCPUs (AMD EPYC), summing to 26 s.", "BoltzTraP2, band interpolation and Boltzmann transport, 2 runs (6 atoms, 4 bands): 7 s (245 irreducible k-points) and 8 s (100 irreducible k-points) on 4 vCPUs (AMD EPYC).", "Together these used 2.7 vCPU-minutes."]}}